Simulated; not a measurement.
{"formula": "Sn2SbAs", "space_group": "R3m", "property": "electric field gradients and quadrupole couplings", "method": {"name": "r²SCAN+rVV10", "program": "dft", "known_error": "In our tests on 74 crystals, 83 quadrupole couplings of various elements lay typically 10% from the measured ones, and within 25% four times in five, though small ones can be far off."}, "notes": ["The gradients are for atoms at rest. Vzz is the tensor's principal value of largest size. A coupling is the size of eQVzz/h, for the isotope's tabulated quadrupole moment Q (Stone, IAEA, INDC(NDS)-0833, 2021). A site's number counts its element's sites in the structure's order.", "Spin–orbit coupling is left out, which can move the gradients at and beside Sn and Sb. In our tests it moved some heavy elements' by next to nothing, and Bi's in Bi₂Se₃ by over half."], "caution": "Some of these results are doubtful; see the notes after them.", "structure": {"cell": {"a": 4.049, "c": 22.082}, "sites": [["Sn", "3a", 0, 0, 0], ["Sn", "3a", 0, 0, 0.1804], ["Sb", "3a", 0, 0, 0.4219], ["As", "3a", 0, 0, 0.5932]], "relaxed_in": "r²SCAN+rVV10", "starting_structure": "a calculated one from the Alexandria database"}, "values": {"sites": {"Sn1": {"Vzz_1e21_V_per_m2": -0.17, "asymmetry": 0.0}, "Sn2": {"Vzz_1e21_V_per_m2": -2.21, "asymmetry": 0.0}, "Sb": {"Vzz_1e21_V_per_m2": -1.29, "asymmetry": 0.0, "isotope": "121Sb", "quadrupole_coupling_size_MHz": 16.9, "highest_NQR_line_MHz": 5.07}, "As": {"Vzz_1e21_V_per_m2": 1.69, "asymmetry": 0.0, "Vzz_axis": "along c", "isotope": "75As", "quadrupole_coupling_size_MHz": 12.7, "highest_NQR_line_MHz": 6.34}}}, "ground_state": {"method": "r²SCAN+rVV10", "program": "dft", "energy_above_hull_meV_per_atom": 89, "magnetic_order": "none"}, "notes_on_the_results": {"notes": ["By Löwdin's projections, As's p orbital along the axis of Vzz holds 1.17 electrons, and the two across it 1.20 each on average. These counts move charge from anions to cations, so they compare only between sites with like neighbours, and to about 0.03 electron. In our tests an imbalance of under 0.2 electron followed the gradient poorly.", "At Sn1, Sn2 and Sb, a coarser mesh of k-points may change the gradient by up to a quarter, or by 0.04 × 10²¹ V/m² where it is small."]}, "run_times": {"this_property": ["r²SCAN+rVV10 single point with electric field gradients, 2 runs (4 atoms): 18 s (4,000 k-points) and 31 s (10,800 k-points) on 16 vCPUs (AMD EPYC).", "r²SCAN+rVV10 single point (4 atoms, 2,048 k-points): 35 s on 4 vCPUs (AMD EPYC).", "Together these used 15 vCPU-minutes."]}}